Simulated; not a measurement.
{"formula": "Ag2GeTe3", "space_group": "Cmc2_1", "property": "band gap", "method": {"name": "HSE06, without phonons or spin–orbit coupling, but for the values that name the coupling", "program": "dft", "known_error": "In our tests on 80 compounds of Cu or Ag, HSE06 missed the measured gap by 0.35 eV on average, and was usually too narrow."}, "notes": ["HSE06's band edges were sought on its k-mesh, at points where the ground state's bands lie at or near their edges, and where its own levels pointed to a narrower gap. So a place that symmetry doesn't fix is usually taken from those bands, and is only rough.", "The change that spin–orbit coupling makes to the gap is from HSE06 made self-consistent with it.", "Coordinates of k are in the reciprocal axes of the conventional cell.", "The remaining notes are on the crystal's structure and ground state.", "The ground state's two gaps alone don't show whether spin–orbit coupling has inverted the bands."], "caution": "The crystal's structure or ground state is in some doubt; see the notes after the results.", "structure": {"cell": {"a": 13.237, "b": 7.665, "c": 7.277}, "sites": [["Ag", "8b", 0.1619, 0.1603, 0], ["Ge", "4a", 0, 0.3379, 0.4751], ["Te", "4a", 0, 0.3388, 0.8473], ["Te", "8b", 0.1621, 0.1807, 0.3775]], "relaxed_in": "r²SCAN+rVV10", "starting_structure": "a calculated one from the Alexandria database"}, "values": {"band_gap_eV": 0.7, "gap_type": "indirect, but nearly direct", "valence_top_at": "near k = (0, 0.07, 0)", "conduction_bottom_at": "Γ", "least_direct_gap_eV": 0.72, "least_direct_gap_at": "Γ", "band_gap_with_spin_orbit_eV": 0.44, "least_direct_gap_with_spin_orbit_eV": 0.45}, "measured": ["Measured on Ag2GeTe3 (phase not stated): band gap 0.25 eV (electrical).", "Measured on Ag2GeTe3 (phase not stated): band gap 0.25 eV (thermal gap, transport)."], "ground_state": {"method": "r²SCAN+rVV10", "program": "dft", "energy_above_hull_meV_per_atom": 19, "band_gap_eV": 0.31, "band_gap_with_spin_orbit_eV": 0.12, "magnetic_order": "none"}, "notes_on_the_results": {"notes": ["At their nearest, the two edges' k-points lie 0.05 Å⁻¹ apart.", "The remaining notes are on the crystal's structure and ground state.", "Another structure of this formula, one from our own calculations in space group Cc, lies 6 meV per atom below the crystal."]}, "run_times": {"this_property": ["HSE06 single point with band energies, 2 runs (12 atoms): 61 s (3×3×3 k-mesh, bands at 8 k-points) and 86 s (48 k-points, bands at 4 k-points) on 16 vCPUs (AMD EPYC).", "HSE06 single point, 2 runs (12 atoms): 78 s (3×3×3 k-mesh) and 3.3 min (48 k-points) on 16 vCPUs (AMD EPYC).", "HSE06+SOC single point with band energies, 5 runs (12 atoms, 3×3×3 k-mesh): from 7.5 min (bands at 3 k-points) to 44 min (bands at 14 k-points) on 16 vCPUs, summing to 2.8 h.", "Together these used 47 vCPU-hours."]}}